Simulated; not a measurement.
{"material": "amorphous SiO₂/largely crystalline HfO₂ with an oxide layer of 75% Ac and 25% Eu", "family": "dipole layers between amorphous silica and largely crystalline hafnia", "design": {"dopant": "Eu", "codopant": "Ac", "share": 75}, "added_cations_1e14_per_cm2": {"Ac": 5.44, "Eu": 1.81}, "method": "Learned potentials made this structure. NEP89 quenched the two films, and PET-MAD relaxed them, and then, with every mass set to 25 u, melted the middle of the stack at 5000 K, held it at 3200 K for 4.5 ps, cooled it to 1400 K in 9 ps and then to 100 K, and relaxed it. r²SCAN in VASP at 420 eV (PAW, Γ point, dipole correction) then relaxed it for up to 12 steps, towards 0.12 eV/Å. Atoms tagged 0 stayed where the potentials put them, and those tagged 2 moved as one body. A threshold shift is the vacuum step of a blank, which is the same stack with a layer of HfO₂, less this stack's. The learned potential is poor for open 4f shells, so it melted Y in place of Eu, and only the DFT relaxation tells the two apart. There Eu is trivalent, with its 4f electrons held in the core, so their levels are left out of the gap. Our DFT code has no PAW file of Eu, Gd or Yb with 4f in the core, so VASP calculated these cells. The undoped ones are our DFT code's.", "check_against_measurements": "This method missed its check: for six elements, differences between mean shifts were 0.32 V off, where 0.25 was allowed and predicting no change gives 0.44. That supports a large change's direction, and not its size. The other quantities are unchecked. No measured shift was compared for Ac. No measured shift was compared for Eu.", "limits": "There is no silicon channel, gate metal or fixed charge, and the layer was put at the interface by hand. The potentials have no explicit long-range electrostatics. PET-MAD's energies favour large dipoles more than r²SCAN's do, so it probably exaggerates differences between layers. The slab's free faces can set its gap. The melt's height is fixed by an assumed volume for each oxide, which the added thickness mostly repeats.", "note": "This is one small glass. Its step scatters from glass to glass by 0.6 to 1.2 V, depending on the layer, so only the mean of many is a prediction. A state's shares are of its weight inside VASP's PAW spheres, and another division would give other shares.", "zero_of_the_shifts": "The blank only adds HfO₂ to HfO₂, which should shift nothing, yet its vacuum step lies 0.26 ± 0.05 V from that of the stack with no layer, for an unknown cause. So the zero of these shifts is unsure by about that much, and those from the blank were mostly more negative than the measured ones.", "threshold_shift_of_all_cells_V": {"mean": -0.591, "standard_error": 0.068, "cells": 127, "mean_from_the_stack_with_no_layer": -0.326}, "r2SCAN": {"vacuum_step_hafnia_less_silica_eV": -0.658, "slab_gap_eV": 3.938, "highest_filled_state_shares": {"O": 0.84, "Si": 0.0, "Hf": 0.04, "Ac": 0.05, "Eu": 0.08}, "lowest_empty_state_shares": {"O": 0.3, "Si": 0.06, "Hf": 0.2, "Ac": 0.37, "Eu": 0.07}, "threshold_shift_V": -0.842, "largest_force_left_eV_per_angstrom": 0.095, "dopants": {"Ac": {"effective_coordination_number": 5.86, "oxygen_bond_angstrom": 2.538, "share_of_its_oxygens_on_Si": 0.46, "share_of_its_oxygens_on_Hf": 0.61}, "Eu": {"effective_coordination_number": 5.88, "oxygen_bond_angstrom": 2.327, "share_of_its_oxygens_on_Si": 0.3, "share_of_its_oxygens_on_Hf": 0.7}}, "Si_O_Si_bridges": 42, "oxygens_on_one_Si": 12, "O_O_bonds": 0}, "structure_from_the_learned_potentials": {"cell_angstrom": [10.5, 10.5, 30.0], "elements": "O Si O O O O Si O O O Si O O O Si O O Si O Si O Si O O O Si O Si Si O Si Si O O O O Si O O O O O Si O O O O O Si Si Si Si O O O O O O O O Si O O Si Si Si O O Si O Si O O Hf O Hf Hf Hf Hf O Hf O Hf Hf O O Hf O Hf O Hf O Hf O O Hf O O O Hf O Hf O O O O O O O O O O Hf O O O O O O O O O O O Hf Hf Hf O Hf O O Hf O O O O Hf O Hf O Hf O O O O O O O O O Ac O Eu Eu Ac Ac O Ac Ac O O O O Ac", "tags": "01010000100110100100010101110100001000111101111011010101101111101001001111221122122112121211222211111221222112212122211112221221111212111222212111111111111111111111", "positions_angstrom": [[2.121, 7.28, 5.449], [6.028, 8.709, 10.14], [10.264, 1.556, 8.184], [4.853, 9.06, 15.274], [2.691, 8.242, 7.939], [8.355, 8.876, 7.004], [4.831, 10.38, 6.333], [0.05, 10.174, 6.224], [6.328, 4.05, 13.972], [6.27, 8.581, 8.572], [0.687, 0.964, 6.961], [3.268, 0.772, 10.14], [1.379, 2.502, 10.184], [10.127, 7.461, 5.82], [9.707, 4.958, 12.85], [0.096, 8.623, 8.236], [5.405, 4.219, 6.599], [6.226, 5.663, 10.164], [1.073, 3.748, 7.789], [0.381, 2.865, 8.944], [3.674, 9.359, 5.755], [7.227, 1.204, 11.221], [3.021, 3.514, 5.926], [8.946, 8.932, 13.935], [0.8, 4.905, 5.465], [3.484, 2.108, 13.692], [8.782, 4.035, 11.904], [3.346, 8.697, 14.73], [0.868, 6.426, 6.033], [5.663, 4.82, 11.453], [1.425, 3.586, 6.214], [3.498, 0.993, 8.556], [4.831, 1.484, 5.859], [4.603, 10.494, 7.925], [4.511, 8.696, 10.755], [6.742, 6.724, 6.842], [9.913, 8.779, 6.774], [4.023, 2.496, 8.158], [2.934, 6.895, 12.003], [0.656, 5.46, 12.173], [7.752, 4.95, 16.386], [6.06, 2.157, 11.918], [6.857, 8.356, 7.086], [6.584, 7.209, 10.596], [8.24, 0.783, 12.399], [7.875, 2.213, 10.132], [7.577, 4.906, 9.735], [1.055, 6.288, 7.652], [1.33, 6.906, 11.688], [5.612, 3.628, 12.583], [1.317, 7.613, 8.542], [8.461, 3.729, 10.336], [0.813, 2.128, 5.811], [9.814, 3.87, 9.534], [2.126, 0.716, 7.703], [3.347, 9.205, 13.142], [2.428, 1.54, 12.572], [6.137, 9.443, 6.09], [6.642, 10.183, 10.736], [1.236, 7.235, 10.121], [4.077, 8.063, 12.2], [0.123, 7.212, 15.208], [2.611, 2.445, 15.039], [5.452, 5.758, 7.212], [9.854, 7.605, 13.851], [3.242, 7.932, 6.421], [4.287, 6.706, 6.606], [5.449, 7.713, 12.996], [4.372, 2.923, 6.615], [5.309, 5.519, 8.819], [1.944, 1.203, 11.005], [10.048, 4.131, 14.19], [2.719, 4.272, 18.722], [7.643, 5.208, 18.432], [2.46, 3.322, 22.53], [4.21, 4.736, 23.016], [3.92, 5.945, 18.159], [9.308, 2.915, 20.402], [4.21, 9.983, 23.029], [5.964, 5.848, 22.735], [2.506, 3.018, 20.34], [9.459, 3.318, 22.534], [0.71, 4.733, 23.016], [2.716, 8.754, 20.364], [3.312, 7.089, 14.749], [2.46, 0.596, 22.733], [0.793, 5.058, 18.574], [4.209, 8.609, 24.501], [5.626, 9.429, 17.19], [7.706, 3.36, 24.488], [6.111, 0.471, 20.349], [0.443, 4.061, 16.736], [9.461, 2.067, 24.117], [2.459, 8.57, 22.546], [4.206, 3.364, 24.486], [0.711, 9.982, 23.029], [4.326, 4.888, 16.22], [9.321, 1.415, 19.004], [0.617, 1.914, 20.734], [9.179, 3.475, 16.004], [7.317, 2.124, 20.514], [7.712, 4.734, 23.019], [0.71, 6.168, 24.546], [7.64, 9.894, 20.992], [4.21, 0.925, 24.546], [5.957, 3.324, 22.532], [5.958, 8.571, 22.546], [0.053, 6.852, 18.759], [9.198, 1.58, 15.292], [0.711, 0.924, 24.547], [0.713, 3.362, 24.486], [9.382, 4.157, 18.73], [2.46, 7.315, 24.125], [7.702, 4.662, 20.663], [7.716, 6.168, 24.549], [9.46, 0.591, 22.738], [5.962, 0.596, 22.735], [2.084, 9.452, 18.545], [7.246, 9.902, 16.081], [5.716, 4.556, 18.585], [0.805, 9.576, 20.816], [9.461, 5.846, 22.731], [9.458, 8.567, 22.544], [4.21, 6.169, 24.545], [5.826, 3.617, 20.472], [7.709, 9.981, 23.031], [5.96, 2.072, 24.116], [8.945, 6.346, 13.286], [0.579, 0.433, 19.271], [3.34, 7.042, 19.713], [4.774, 1.29, 14.212], [2.461, 2.072, 24.115], [2.136, 1.677, 18.77], [2.459, 5.848, 22.73], [0.292, 0.458, 16.978], [0.804, 4.425, 20.574], [8.7, 0.523, 17.227], [7.71, 0.922, 24.551], [9.462, 7.314, 24.125], [0.71, 8.609, 24.501], [5.962, 7.317, 24.126], [2.101, 6.303, 17.256], [7.705, 8.608, 24.502], [7.722, 2.393, 17.128], [4.519, 0.575, 17.112], [7.529, 7.054, 18.616], [0.765, 0.187, 11.287], [4.014, 3.513, 13.013], [6.74, 10.405, 18.556], [4.296, 9.882, 20.798], [5.495, 2.732, 16.431], [0.501, 7.944, 12.664], [0.732, 8.285, 17.163], [2.39, 0.896, 16.742], [5.832, 6.294, 15.04], [1.994, 5.095, 15.112], [4.662, 2.044, 20.046], [6.52, 9.975, 13.749], [10.397, 0.367, 13.448], [9.58, 9.397, 18.338], [4.084, 4.447, 20.955], [2.173, 9.47, 15.52], [5.07, 7.452, 17.365], [8.954, 8.03, 20.208]]}, "structure_after_r2SCAN": {"cell_angstrom": [10.5, 10.5, 30.0], "elements": "O Si O O O O Si O O O Si O O O Si O O Si O Si O Si O O O Si O Si Si O Si Si O O O O Si O O O O O Si O O O O O Si Si Si Si O O O O O O O O Si O O Si Si Si O O Si O Si O O Hf O Hf Hf Hf Hf O Hf O Hf Hf O O Hf O Hf O Hf O Hf O O Hf O O O Hf O Hf O O O O O O O O O O Hf O O O O O O O O O O O Hf Hf Hf O Hf O O Hf O O O O Hf O Hf O Hf O O O O O O O O O Ac O Eu Eu Ac Ac O Ac Ac O O O O Ac", "tags": "01010000100110100100010101110100001000111101111011010101101111101001001111221122122112121211222211111221222112212122211112221221111212111222212111111111111111111111", "positions_angstrom": [[2.121, 7.28, 5.449], [5.998, 8.604, 10.14], [10.264, 1.556, 8.184], [4.752, 8.858, 15.203], [2.691, 8.242, 7.939], [8.355, 8.876, 7.004], [4.831, 10.38, 6.333], [0.05, 10.174, 6.224], [6.17, 3.878, 13.898], [6.27, 8.581, 8.572], [0.687, 0.964, 6.961], [3.233, 0.74, 10.12], [1.363, 2.495, 10.182], [10.127, 7.461, 5.82], [9.648, 4.783, 12.783], [0.096, 8.623, 8.236], [5.405, 4.219, 6.599], [6.192, 5.592, 10.186], [1.073, 3.748, 7.789], [0.381, 2.865, 8.944], [3.674, 9.359, 5.755], [7.158, 1.108, 11.198], [3.021, 3.514, 5.926], [8.888, 8.742, 13.887], [0.8, 4.905, 5.465], [3.401, 1.944, 13.588], [8.757, 3.816, 11.855], [3.249, 8.503, 14.631], [0.868, 6.426, 6.033], [5.515, 4.804, 11.439], [1.425, 3.586, 6.214], [3.498, 0.993, 8.556], [4.831, 1.484, 5.859], [4.603, 10.494, 7.925], [4.454, 8.483, 10.661], [6.742, 6.724, 6.842], [9.913, 8.779, 6.774], [4.023, 2.496, 8.158], [2.88, 6.676, 11.909], [0.584, 5.286, 12.081], [7.614, 4.672, 16.305], [5.985, 2.137, 11.739], [6.857, 8.356, 7.086], [6.643, 7.128, 10.554], [8.12, 0.707, 12.42], [7.895, 2.016, 10.066], [7.464, 4.713, 9.768], [1.055, 6.288, 7.652], [1.274, 6.74, 11.637], [5.473, 3.532, 12.483], [1.317, 7.613, 8.542], [8.414, 3.553, 10.288], [0.813, 2.128, 5.811], [9.736, 3.825, 9.464], [2.126, 0.716, 7.703], [3.282, 9.0, 13.038], [2.292, 1.36, 12.53], [6.137, 9.443, 6.09], [6.546, 10.073, 10.769], [1.189, 7.182, 10.092], [4.013, 7.848, 12.114], [0.02, 6.938, 15.122], [2.576, 2.287, 14.96], [5.452, 5.758, 7.212], [9.782, 7.409, 13.775], [3.242, 7.932, 6.421], [4.287, 6.706, 6.606], [5.381, 7.503, 12.908], [4.372, 2.923, 6.615], [5.309, 5.519, 8.819], [1.859, 1.121, 10.94], [9.965, 3.959, 14.132], [2.557, 4.046, 18.711], [7.48, 4.888, 18.345], [2.285, 3.036, 22.449], [4.036, 4.45, 22.934], [3.783, 5.693, 18.084], [9.17, 2.673, 20.32], [4.035, 9.698, 22.948], [5.79, 5.562, 22.654], [2.35, 2.767, 20.291], [9.284, 3.033, 22.453], [0.535, 4.448, 22.934], [2.551, 8.48, 20.302], [3.21, 6.896, 14.668], [2.285, 0.31, 22.652], [0.664, 4.837, 18.533], [4.034, 8.324, 24.42], [5.487, 9.223, 17.132], [7.531, 3.075, 24.407], [5.927, 0.217, 20.306], [0.318, 3.838, 16.7], [9.286, 1.782, 24.036], [2.284, 8.284, 22.464], [4.032, 3.078, 24.405], [0.536, 9.696, 22.948], [4.199, 4.692, 16.176], [9.218, 1.24, 18.876], [0.423, 1.634, 20.704], [9.094, 3.269, 15.914], [7.146, 1.871, 20.382], [7.537, 4.448, 22.938], [0.535, 5.882, 24.465], [7.463, 9.661, 20.939], [4.036, 0.639, 24.465], [5.782, 3.038, 22.45], [5.783, 8.286, 22.465], [0.002, 6.648, 18.794], [9.198, 1.38, 15.254], [0.536, 0.638, 24.466], [0.538, 3.077, 24.405], [9.25, 3.961, 18.696], [2.286, 7.029, 24.044], [7.514, 4.391, 20.604], [7.541, 5.882, 24.468], [9.285, 0.305, 22.657], [5.787, 0.311, 22.654], [1.966, 9.259, 18.525], [7.145, 9.7, 16.064], [5.546, 4.289, 18.526], [0.647, 9.323, 20.773], [9.287, 5.56, 22.65], [9.283, 8.282, 22.463], [4.035, 5.883, 24.464], [5.649, 3.346, 20.397], [7.534, 9.696, 22.95], [5.786, 1.786, 24.035], [8.87, 6.172, 13.16], [0.413, 0.172, 19.249], [3.208, 6.802, 19.634], [4.713, 1.115, 14.029], [2.286, 1.787, 24.034], [1.94, 1.45, 18.757], [2.284, 5.562, 22.649], [0.165, 0.083, 16.894], [0.625, 4.138, 20.528], [8.613, 0.307, 17.147], [7.536, 0.637, 24.47], [9.287, 7.028, 24.044], [0.536, 8.324, 24.42], [5.787, 7.031, 24.046], [1.972, 6.051, 17.211], [7.531, 8.322, 24.421], [7.64, 2.155, 17.012], [4.436, 0.39, 16.996], [7.421, 6.731, 18.425], [0.65, 0.116, 11.11], [3.874, 3.342, 12.853], [6.528, 10.109, 18.549], [4.122, 9.599, 20.755], [5.441, 2.564, 16.213], [0.452, 7.775, 12.618], [0.595, 8.077, 17.109], [2.273, 0.73, 16.691], [5.722, 6.154, 15.031], [1.883, 4.897, 15.042], [4.451, 1.774, 20.081], [6.463, 9.777, 13.702], [10.366, 0.17, 13.364], [9.417, 9.207, 18.357], [3.927, 4.189, 20.901], [2.061, 9.286, 15.39], [4.891, 7.255, 17.321], [8.743, 7.759, 20.129]]}, "run_times": ["melt and quench of 2 cells with the learned potential PET-MAD, 64 runs (164 atoms): 3,180 to 7,196 s each on 4 vCPUs (AMD EPYC).", "r²SCAN relaxation in VASP, 128 runs (164 atoms): 1,221 to 12,076 s each on 16 vCPUs (AMD EPYC, Intel Xeon).", "HSE06 single point in VASP, 4 runs (164 atoms): 1,514 to 2,201 s each on 16 vCPUs (AMD EPYC)."]}